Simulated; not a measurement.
{"formula": "P3Te2O12", "space_group": "R-3", "property": "relaxed structure and formation energy", "method": {"name": "r²SCAN", "program": "dft", "known_error": "On oxides and halides in our tests, it missed measured formation enthalpies by 0.07 eV per atom and volumes by 1% on average. Its competing phases and elements may have used any of our builds. Put on one zero, their energies agreed within 0.13 meV per atom in nine of ten, but about one magnetic run in fifty ended in another state."}, "notes": ["The values with spin–orbit coupling rest on a further run, with no atom moved and the spins started along c. All the others leave it out.", "A label such as Te1 counts that element's sites, in the structure's order.", "Our list of phases has no other structure of this formula, so none was compared.", "The relaxed crystal is itself among the listed phases, one from the Materials Project.", "Its gap is called direct or indirect in the zone of the magnetic cell, which is twice as large as the crystal's primitive cell and folds its bands.", "r²SCAN can choose the wrong magnetic order, or give one to a crystal that really has none."], "caution": "Some of these results are doubtful; see the notes after them.", "values": {"formation_energy_eV_per_atom": -1.734, "energy_above_hull_meV_per_atom": 57, "cohesive_energy_eV_per_atom": 4.6, "band_gap_eV": 0.61, "gap_is_direct": true, "least_direct_gap_eV": 0.61, "density_g_per_cm3": 3.82, "volume_Å3_per_atom": 13.8, "magnetic_order": "antiferromagnetic", "kind_of_order_is_decided_in_this_method": true, "net_moment_μB_per_formula_unit": 0.0, "formation_energy_with_spin_orbit_eV_per_atom": -1.725, "band_gap_with_spin_orbit_eV": 0.61, "dimensions_of_bonding": 3, "is_polar": false, "nearest_neighbours_Å": {"P–O": 1.5, "Te–O": 2.0}, "neighbours": {"P": "4 O at 1.50 to 1.57 Å", "Te1": "6 O (3 at 2.00 and 3 at 2.07 Å) [TeO₆ octahedron]", "Te2": "6 O (3 at 2.00 and 3 at 2.36 Å)", "O1": "1 P at 1.50 Å and 1 Te at 2.36 Å (P–O–Te 131°)", "O2, O3 and O4": "1 P at 1.54 to 1.57 Å and 1 Te at 2.00 to 2.07 Å (P–O–Te 128 to 149°)"}, "lowest_mixture_of_other_formulas": [{"formula": "P2TeO7", "space_group": "P-1", "share_of_atoms": 0.588, "formation_energy_eV_per_atom": -1.905, "structure_is_from": "our own calculations"}, {"formula": "P2Te2O9", "space_group": "Cc", "share_of_atoms": 0.382, "formation_energy_eV_per_atom": -1.753, "structure_is_from": "the Materials Project"}, {"formula": "O2", "space_group": "C2/m", "share_of_atoms": 0.029, "formation_energy_eV_per_atom": -0.028, "structure_is_from": "the Materials Project"}], "energy_above_that_mixture_meV_per_atom": 57}, "structure": {"cell": {"a": 8.611, "c": 21.924}, "sites": [["P", "18f", 0.0021, 0.3023, 0.2536], ["Te", "6c", 0, 0, 0.1579], ["Te", "6c", 0, 0, 0.3623], ["O", "18f", 0.0185, 0.7596, 0.6814], ["O", "18f", 0.0341, 0.1945, 0.5799], ["O", "18f", 0.0772, 0.2285, 0.8938], ["O", "18f", 0.0856, 0.2134, 0.2126]], "relaxed_in": "r²SCAN", "before_relaxation": {"source": "a calculated one from the Alexandria database", "space_group": "R-3", "cell": {"a": 8.644, "c": 23.567}, "sites": [["P", "18f", 0.0001, 0.294, 0.2494], ["Te", "6c", 0, 0, 0.1533], ["Te", "6c", 0, 0, 0.3589], ["O", "18f", 0.0193, 0.7961, 0.6932], ["O", "18f", 0.0372, 0.2049, 0.5856], ["O", "18f", 0.0816, 0.2236, 0.8984], ["O", "18f", 0.0833, 0.227, 0.203]]}}, "notes_on_the_results": {"notes": ["DFT reaches this structure both by itself and after a learned potential has taken the relaxation's first steps. No distortion of lower symmetry was looked for, except any that an order of spins or orbitals brings, so the crystal may be unstable against one.", "The hull is built from a list of measured and predicted phases of these elements, in the same method. Most of those were relaxed by a learned potential and then loosely by DFT, which in a few left the potential's cell as it was. Unlike the crystal, the competing phases and elements weren't searched for opposed orders of spins that no one atom holds, which could lower some of them.", "The crystal's relaxation moved far from the starting structure.", "Through its 4 O, P shares corners with 4 Te. Through its 6 O, each Te shares corners with 6 P.", "The formation energy is relative to black P (measured enthalpies usually start from red P or else from white P, which lies higher), trigonal Te and O₂ molecules.", "Each spin is spread over several atoms or lies between them. The spin density's absolute value adds up to 1.11 μB per formula unit, and the moments within atomic spheres, without their signs, to 0.75. The state that counts as parallel spins has a net moment of 1.00 μB per formula unit.", "Where a spin is spread over several atoms, as here, the gap in r²SCAN was typically about half of HSE06's in our tests.", "By the formula's charges, its Te has a partly filled s shell, so in the real crystal those ions may split into two valences, and have no moments. In our tests the lowest forms of BaBiO₃, SrBiO₃ and BiO₂ had two Bi sites and no moments."]}, "run_times": {"relaxation_and_ground_state": ["The learned potential PET-MAD, first guess at the structure, which DFT may not use (34 atoms): 12 s on 4 vCPUs (Intel Xeon).", "r²SCAN single point, 10 runs: from 8 s (34 atoms, 3×3×3 k-mesh, spin-polarised, light settings) to 19 s (68 atoms, 16 k-points, spin-polarised, light settings) on 16 vCPUs (AMD EPYC), summing to 2.0 min.", "r²SCAN single point (34 atoms, 3×3×3 k-mesh, light settings): 10 s on 4 vCPUs (AMD EPYC).", "r²SCAN relaxation, 5 runs (34 atoms): from 12 s (3×3×3 k-mesh, spin-polarised, 2 steps) to 33 s (50 k-points, spin-polarised, 10 steps) on 16 vCPUs (AMD EPYC), summing to 97 s.", "r²SCAN single point, 12 runs (spin-polarised): from 24 s (34 atoms, 16 k-points, light settings) to 5.2 min (68 atoms, 49 k-points) on 4 vCPUs (Intel Xeon), summing to 23 min.", "r²SCAN single point, 4 runs (68 atoms, spin-polarised): from 88 s to 6.4 min (both of those: 64 k-points) on 16 vCPUs (Intel Xeon), summing to 12 min.", "r²SCAN single point with band energies, 2 runs (68 atoms, 49 k-points, spin-polarised): 38 s (bands at 3 k-points) and 4.2 min (bands at 51 k-points) on 16 vCPUs (Intel Xeon).", "r²SCAN single point with band energies (68 atoms, 16 k-points, bands at 7 k-points, spin-polarised): 4.3 min on 4 vCPUs (Intel Xeon).", "r²SCAN+SOC single point with band energies (68 atoms, 16 k-points, bands at 7 k-points): 23 min on 16 vCPUs (Intel Xeon).", "Together these used 14 vCPU-hours."]}}